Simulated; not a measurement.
{"formula": "(H3O)SbBr6·2H2O", "space_group": "P2_1/c", "property": "orbital make-up of the electronic states", "method": {"name": "r²SCAN+rVV10, with Löwdin's projections of the states", "program": "our DFT code", "known_error": "In our tests on 61 crystals, our DFT code and VASP agreed within 0.05 eV on a centre and 1 point on a share nine times in ten, but another choice of orbitals often changes a share by 10 to 60% of itself, and typically moves a centre by 0.1 eV, or by 0.3 for an early metal's d and 0.7 for a metal's p."}, "notes": ["Our DFT code projects the states on free atoms' orbitals, made orthogonal by Löwdin's method, and our own script averages over energy, so counts and shares are approximate.", "A shell's centre is the mean energy of the middle 80% of its filled states, over all its element's atoms, and its marks are the means around their 10% and 90% points. Its count includes its share of the bonds, so a formally empty shell has one too.", "What a shell has below the lowest energy that is counted, as in the 2s bands of N, O and F, is left out, so its count can be short.", "Energies are from the valence-band top, and states are counted down to −12 eV, or −17 for Sb 5s. A shell may have gaps between its marks, so its centre is a mean and needn't be a level. Weight in a distant band can pull a mark far out, and the centre too.", "The shares of the highest filled and the lowest empty state are means over any states that are degenerate with them. Those within 0.3 eV can differ, since a flatter band nearby can outweigh that state.", "The rest of the states lies in shells that aren't named, such as most elements' outer s, or in no orbital, as between the atoms.", "These states are calculated without spin–orbit coupling, which would split Br 4p and Sb 5p."], "caution": "The crystal's structure or ground state is in some doubt; see the notes after the results.", "values": {"filled_shells": {"Sb 5s": {"electrons_per_atom": 1.4, "centre_eV": -9.85, "lower_mark_eV": -15.0, "upper_mark_eV": -8.4}, "Sb 5p": {"electrons_per_atom": 1.8, "centre_eV": -3.98, "lower_mark_eV": -4.2, "upper_mark_eV": -3.4}, "O 2p": {"electrons_per_atom": 5.0, "centre_eV": -5.39, "lower_mark_eV": -9.0, "upper_mark_eV": -2.5}, "H 1s": {"electrons_per_atom": 0.4, "centre_eV": -8.19, "lower_mark_eV": -9.2, "upper_mark_eV": -4.6}, "Br 4p": {"electrons_per_atom": 5.3, "centre_eV": -1.38, "lower_mark_eV": -3.7, "upper_mark_eV": -0.3}}, "shares_within_0.3_eV_of_the_valence_band_top_percent": {"Br 4p": 99, "the rest": 1}, "shares_within_0.3_eV_of_the_conduction_band_bottom_percent": {"Br 4p": 70, "Sb 5s": 27, "the rest": 2}, "shares_of_the_highest_filled_state_percent": {"Br 4p": 99}, "shares_of_the_lowest_empty_state_percent": {"Br 4p": 67, "Sb 5s": 28, "H 1s": 1, "the rest": 3}}, "structure": {"cell": {"a": 6.971, "b": 13.565, "c": 12.636, "beta": 92.81}, "sites": [["Sb", "4e", 0.1905, 0.1361, 0.3099], ["O", "4e", 0.2203, 0.7297, 0.9657], ["O", "4e", 0.3415, 0.6067, 0.5103], ["O", "4e", 0.3629, 0.0419, 0.8742], ["H", "4e", 0.086, 0.7335, 0.942], ["H", "4e", 0.2266, 0.6802, 0.0217], ["H", "4e", 0.2461, 0.0797, 0.8582], ["H", "4e", 0.2935, 0.6811, 0.4916], ["H", "4e", 0.3385, 0.5596, 0.4501], ["H", "4e", 0.4159, 0.0283, 0.8055], ["H", "4e", 0.4629, 0.5981, 0.5542], ["Br", "4e", 0.0017, 0.1998, 0.7833], ["Br", "4e", 0.1154, 0.5489, 0.1312], ["Br", "4e", 0.0964, 0.0815, 0.1178], ["Br", "4e", 0.2838, 0.1883, 0.5008], ["Br", "4e", 0.3785, 0.5262, 0.8404], ["Br", "4e", 0.493, 0.2209, 0.2453]], "relaxed_in": "r²SCAN+rVV10", "starting_structure": "a calculated one from the Materials Project"}, "ground_state": {"method": "r²SCAN+rVV10", "program": "our DFT code", "energy_above_hull_meV_per_atom": 0, "magnetic_order": "none"}, "notes_on_the_results": {"notes": ["The remaining notes are on the crystal's structure and ground state.", "In our tests on crystals of molecules, so narrow a gap in r²SCAN+rVV10 was typically 25 to 40% narrower than HSE06's, which may itself be too narrow."]}, "run_times": {"this_property": ["Our DFT code, r²SCAN+rVV10 single point with density of states (68 atoms, 36 k-points, 160-point k-mesh for the density of states): 6.7 min on 16 vCPUs (AMD EPYC)."]}}